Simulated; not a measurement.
{"formula": "Ba4Pu3O10", "space_group": "C2/m", "property": "magnetic ground state among collinear orders", "method": {"name": "r²SCAN+U (U = 1 eV on Pu)", "program": "dft", "known_error": "Our tests don't give its error for the magnetic order of a compound of Np or Pu, and it can choose the wrong order, or give one to a crystal that really has none."}, "notes": ["The moments are spins alone, and a site's is that within a sphere whose radius is about 0.4 of its atom's shortest bond.", "A label such as Pu1 counts that element's sites, in the structure's order.", "The values with spin–orbit coupling rest on a further run, with no atom moved and the spins started along c. All the others leave it out. A small change in an actinide's spin doesn't show that the coupling matters little.", "The moments on plutonium are the spins alone, without the orbital moment, which opposes the spin and is usually as large or larger. The real moments on plutonium, and their order, may be quite different, or they may vanish.", "With spin–orbit coupling a gap in r²SCAN+U is usually too narrow, so it needn't be nearer the real one than the gap without."], "caution": "Some of these results are doubtful; see the notes after them.", "structure": {"cell": {"a": 6.284, "b": 6.228, "c": 15.815, "beta": 101.09}, "sites": [["Ba", "4i", 0.3049, 0, 0.5904], ["Ba", "4i", 0.4403, 0, 0.8594], ["Pu", "2a", 0, 0, 0], ["Pu", "4i", 0.1449, 0, 0.285], ["O", "4e", 0.25, 0.25, 0], ["O", "4i", 0.0825, 0, 0.1421], ["O", "4i", 0.2341, 0, 0.4272], ["O", "8j", 0.1025, 0.253, 0.7176]], "relaxed_in": "r²SCAN+U (U = 1 eV on Pu)", "starting_structure": "a calculated one from the Alexandria database"}, "values": {"magnetic_order": "antiferromagnetic", "kind_of_order_is_decided_in_this_method": true, "net_moment_μB_per_formula_unit": 0.0, "site_moments_μB": {"Pu1": [3.54, -3.54], "Pu2": [3.55, -3.55], "O3": [0.03, -0.03]}, "with_spin_orbit": {"sizes_of_spin_moments_μB": {"Pu": 3.37}}, "without_it_on_the_same_k_points": {"sizes_of_spin_moments_μB": {"Pu": 3.55}}, "list_of_orders": [{"order": "the ground state's order (spins opposed in all of the Pu1–Pu1 pairs at 4.42 Å, all of the Pu1–Pu2 pairs at 4.42 Å, all of the Pu2–Pu2 pairs at 4.42 Å and half at 7.37 Å)", "energy_meV_per_magnetic_atom": -6.1}, {"order": "spins opposed in all of the Pu1–Pu1 pairs at 4.42 Å, none of the Pu1–Pu2 pairs at 4.42 Å, all of the Pu2–Pu2 pairs at 4.42 Å and half at 7.37 Å", "energy_meV_per_magnetic_atom": -5.7}, {"order": "spins opposed in half of the Pu1–Pu1 pairs at 4.42 Å, all of the Pu1–Pu2 pairs at 4.42 Å, half of the Pu2–Pu2 pairs at 4.42 Å and half at 7.37 Å", "energy_meV_per_magnetic_atom": -4.4}, {"order": "parallel spins", "energy_meV_per_magnetic_atom": 0}]}, "ground_state": {"method": "r²SCAN+U", "program": "dft", "energy_above_hull_meV_per_atom": 30}, "notes_on_the_results": {"notes": ["By their coarse meshes of k-points, the list's energies can be several meV off.", "The crystal's relaxation began in space group I4/mmm with 17 atoms in the primitive cell, and didn't keep that symmetry.", "Spins are opposed in all of the Pu1–Pu1 pairs at 4.42 Å and in all of the Pu1–Pu2 pairs at 4.42 Å. The pairs that O bridges at over 140° are Pu–O–Pu at 4.42 Å (177 to 180°), all opposed.", "This is the lowest state found from 13 collinear starts. The list's distances and energies, per Pu, are from rougher runs with fewer k-points, on the structure relaxed from parallel spins. With the two compared states relaxed and with the full k-points, this state lies 6.1 meV per Pu below parallel spins. In rougher runs, whose k-points may differ, another magnetic order lies only 1.8 meV per Pu above the one that is given, and has a gap in r²SCAN+U that is about 0.3 eV narrower. The list leaves out further states, from −3.3 up.", "The electrons with a U may settle in several states, and this is the lowest that a search found in this cell. The orbitals with a U have less symmetry than the starting structure, and the atoms were free to follow. An order of f orbitals can distort a crystal far more here than it really does. A run that starts from free atoms' orbitals, with high parallel spins, ends instead in another insulating state. That lies 9 meV per atom above the lowest state that a search of the orbitals finds, with both on a starting guess that a learned potential had relaxed and DFT hadn't.", "The ground state's band edges weren't searched for again with spin–orbit coupling, so its gap with that may be too wide."]}}